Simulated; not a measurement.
{"formula": "SrLa3Rh", "space_group": "P6_3/mmc", "property": "a calculation that gave no result", "of": {"calculation": "magnetocrystalline anisotropy", "settings": {"functional": "r2SCAN", "self-consistent": false}}, "method": {"name": "magnetocrystalline anisotropy, for the crystal as relaxed in r²SCAN", "program": "dft"}, "caution": "The crystal's structure or ground state is in some doubt; see the notes after the results.", "structure": {"cell": {"a": 8.172, "c": 6.597}, "sites": [["Sr", "2c", "1/3", "2/3", 0.25], ["La", "6h", 0.8335, 0.667, 0.25], ["Rh", "2a", 0, 0, 0]], "relaxed_in": "r²SCAN", "starting_structure": "a calculated one from the Alexandria database"}, "ground_state": {"method": "r²SCAN", "program": "dft", "energy_above_hull_meV_per_atom": 81, "magnetic_order": "ferromagnetic", "kind_of_order_is_decided_in_this_method": false}, "notes_on_the_results": {"notes": ["The anisotropy is not settled, since the spins' response to spin–orbit coupling could not be solved.", "The remaining notes are on the crystal's structure and ground state.", "The magnetic order is undecided, since a rougher run with opposed spins, which are slight within the atomic spheres, ended near or below parallel spins and wasn't followed up. DFT often gives a metal weak moments that the real one lacks, so this one's may not be real."]}, "run_times": {"this_calculation": ["r²SCAN single point with force-theorem magnetic anisotropy, stopped by an error (10 atoms, 150 k-points, spin-polarised): 63 s on 16 vCPUs (Intel Xeon)."]}}